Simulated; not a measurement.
{"formula": "Na2UNpN4", "space_group": "P2/m", "property": "a calculation that gave no result", "of": {"calculation": "a fit to the energies of spin orders", "settings": {"transition": "Néel"}}, "method": {"name": "a fit to the energies of spin orders, for the crystal as relaxed in r²SCAN", "program": "The DFT code for the ground state"}, "notes": ["The remaining notes are on the crystal's structure and ground state.", "A partly filled 5f shell has several states in r²SCAN, and a calculation can end in one that is up to 0.1 eV per atom above the lowest, with another gap and another ranking of the magnetic orders. In our tests against measurement, r²SCAN bound U₂N₃ too strongly, by 0.12 to 0.15 eV per atom, though it had UN's formation energy right.", "The ground state's moments on uranium and neptunium are the spins alone, without the orbital moments that spin–orbit coupling brings. The real moments on uranium and neptunium, and their order, may be quite different, or they may vanish.", "r²SCAN puts the filled 5f levels of uranium and neptunium too high and the empty ones too low, so the real gap may be much wider than r²SCAN's.", "With spin–orbit coupling a gap in r²SCAN is usually too narrow, so it needn't be nearer the real one than the gap without.", "r²SCAN can choose the wrong magnetic order, or give one to a crystal that really has none."], "structure": {"cell": {"a": 5.975, "b": 3.487, "c": 6.119, "beta": 110.55}, "sites": [["Na", "1a", 0, 0, 0], ["Na", "1f", 0, 0.5, 0.5], ["U", "1e", 0.5, 0.5, 0], ["Np", "1g", 0.5, 0, 0.5], ["N", "2m", 0.3136, 0, 0.7825], ["N", "2n", 0.3204, 0.5, 0.264]], "relaxed_in": "r²SCAN", "starting_structure": "a calculated one from the Alexandria database"}, "ground_state": {"method": "r²SCAN", "program": "dft", "energy_above_hull_meV_per_atom": 1, "magnetic_order": "antiferromagnetic"}, "notes_on_the_results": {"notes": ["The calculation in r²SCAN gave no ordering temperature. The couplings were to be fitted to the energies of collinear orders. 16 runs were made, in cells of up to 32 atoms, of which 8 are left out, for moments that changed their sizes or directions. The k-meshes have 36 to 144 points. That leaves too few to fix the couplings, so there are no values. Spins that turn over or change size with their order don't follow a Heisenberg model."]}, "run_times": {"this_calculation": ["r²SCAN single point, 14 runs (spin-polarised): from 67 s (16 atoms, 96 k-points) to 19 min (32 atoms, 40 k-points) on 16 vCPUs (Intel Xeon), summing to 76 min.", "r²SCAN single point, 2 runs (8 atoms, 144 k-points, spin-polarised): 1.8 to 3.4 min each on 4 vCPUs (Intel Xeon).", "Together these used 20 vCPU-hours."]}}